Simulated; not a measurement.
{"material": "amorphous Zn₀.₈Si₀.₂O₀.₇₃N₀.₃₁ on GaN", "family": "amorphous insulators on GaN and silicon carbide", "design": {"channel": "GaN", "host": "Zn", "guest": "Si", "share": 0.2, "nitrogen": 0.3}, "what": "one cell of amorphous Zn₀.₈Si₀.₂O₀.₇₃N₀.₃₁", "formula": "Zn56N22O51Si14", "method": "Quenched from the melt with the learned potential PET-MAD, which also gave the vibrations, and relaxed with its cell in r²SCAN (our DFT code). The gap with vibrations is from one snapshot, so its difference from the gap at rest is noisy. A gap is at Γ. It passes over one filled level for every 20 anions, and up to as many empty ones that are spread over fewer than ten atoms. The optical permittivity is from r²SCAN in VASP.", "check_against_measurements": {"summary": "Barriers for holes were compared with 18 photoemission values from three groups, mostly of simple oxides on GaN. A change of insulator within one group's values was 0.63 eV off, against 1.03 eV for predicting no change, but among the metal oxides alone it was hardly better than predicting no change. Barriers for electrons failed the same check (1.6 eV off, no better than no change), and oxynitrides, the interface's own dipole and the other properties are unchecked.", "properties": {"barrier for holes": {"bar": "missed, with an error in a change of 0.63 eV, where 0.5 was allowed and predicting no change gives 1.03", "least_change_taken_as_resolved": "0.65 eV"}}, "failed": {"barrier for electrons": "an error in a change of 1.63 eV, against a bar of 0.50 and 1.60 for predicting no change"}}, "known_limit": "Against 12 measured cases on GaN and SiC, ten of this method's conduction edges were within about 0.8 eV, as often high as low. MgO's was about 3 eV too low, and that of an oxide of Al and Ti 1.5 eV too high. So a change in the barrier for electrons between insulators was no better than predicting none.", "caveats": ["By our own rule, a cell is partly crystallised if its cations' strongest Bragg peak is over half a perfect crystal's. Glassy ones have 0.15 to 0.4 of it, and some lie between.", "The hybrid's gaps of these glasses can miss those of real films by about 2 eV either way. Silica's is 9.9 eV against a measured 8.9 (Afanas'ev and Stesmans, 2000), and MgO's barriers on GaN are 2.3 eV for holes and 0.1 for electrons, against a measured 1.2 and 2.8 (Supardan and colleagues, 2019)."], "quench_ps": 15.0, "partly_crystallised": false, "density_g_cm3": 4.398, "optical_permittivity_zz": 3.788, "gap_ev": {"r2scan": 1.767, "hse06": 2.806, "dielectric_dependent_pbe0": 3.653, "dielectric_dependent_pbe0_with_vibrations": 3.561}, "cations": {"Si": {"anions_around": 4.0, "median_bond_angstrom": 1.657}, "Zn": {"anions_around": 3.554, "median_bond_angstrom": 1.979}}, "largest_force_left_ev_angstrom": 0.023, "structure_from_learned_potential": {"lattice_angstrom": [[12.587, 0.0, 0.0], [0.0, 12.587, 0.0], [0.0, 0.0, 12.587]], "sites_fractional": [["Zn", 0.1978, 0.1488, 0.8143], ["Zn", 0.3995, 0.0088, 0.2234], ["Si", 0.5746, 0.1982, 0.3109], ["Zn", 0.4808, 0.8835, 0.9646], ["O", 0.1702, 0.63, 0.5473], ["Zn", 0.0485, 0.1754, 0.9824], ["Zn", 0.4794, 0.3905, 0.421], ["O", 0.0399, 0.9365, 0.6259], ["O", 0.7206, 0.2769, 0.6558], ["Si", 0.9455, 0.0213, 0.3225], ["O", 0.6702, 0.9318, 0.4801], ["Zn", 0.1858, 0.5323, 0.975], ["Si", 0.8157, 0.6411, 0.8566], ["Zn", 0.0517, 0.784, 0.2885], ["O", 0.9127, 0.1575, 0.6807], ["Zn", 0.3242, 0.2123, 0.3045], ["Zn", 0.208, 0.9568, 0.6653], ["O", 0.7901, 0.6205, 0.7322], ["O", 0.7855, 0.5788, 0.518], ["Zn", 0.8489, 0.6413, 0.2396], ["N", 0.6681, 0.2607, 0.2352], ["O", 0.799, 0.772, 0.8794], ["Zn", 0.2132, 0.5789, 0.4004], ["N", 0.4831, 0.2664, 0.9869], ["Si", 0.519, 0.8161, 0.1682], ["O", 0.225, 0.2389, 0.435], ["O", 0.5922, 0.8646, 0.2636], ["Zn", 0.0949, 0.8877, 0.4827], ["Si", 0.3468, 0.9289, 0.4575], ["N", 0.3988, 0.7536, 0.9387], ["O", 0.4631, 0.8894, 0.5064], ["N", 0.5669, 0.0001, 0.9087], ["Zn", 0.77, 0.377, 0.2139], ["Zn", 0.103, 0.4354, 0.5876], ["O", 0.304, 0.3878, 0.0352], ["O", 0.1629, 0.6805, 0.0253], ["O", 0.3459, 0.6603, 0.4242], ["O", 0.8136, 0.4983, 0.2995], ["N", 0.9972, 0.8537, 0.8976], ["Zn", 0.8172, 0.2824, 0.0132], ["N", 0.0406, 0.2971, 0.3217], ["O", 0.3406, 0.349, 0.8352], ["O", 0.1746, 0.8832, 0.7976], ["Zn", 0.8716, 0.3169, 0.6385], ["N", 0.0482, 0.9285, 0.3383], ["O", 0.7604, 0.6358, 0.1097], ["Zn", 0.4857, 0.7669, 0.6069], ["Zn", 0.283, 0.7362, 0.5595], ["O", 0.3379, 0.8935, 0.3326], ["O", 0.812, 0.9035, 0.0316], ["Si", 0.3483, 0.2968, 0.9552], ["Zn", 0.9411, 0.2349, 0.4174], ["O", 0.1593, 0.4395, 0.4404], ["Zn", 0.349, 0.5238, 0.6337], ["Zn", 0.74, 0.7725, 0.054], ["Zn", 0.6076, 0.9416, 0.7814], ["O", 0.253, 0.1015, 0.6815], ["O", 0.7079, 0.0033, 0.6713], ["O", 0.1436, 0.2954, 0.8059], ["Zn", 0.7531, 0.0575, 0.4071], ["Zn", 0.2282, 0.1435, 0.0927], ["Zn", 0.2654, 0.7947, 0.9997], ["O", 0.716, 0.5842, 0.9174], ["Si", 0.7097, 0.5379, 0.0394], ["Zn", 0.6989, 0.2598, 0.5065], ["Zn", 0.6165, 0.7974, 0.3997], ["O", 0.2882, 0.1811, 0.9534], ["Si", 0.7035, 0.8953, 0.5998], ["O", 0.1794, 0.6815, 0.2852], ["N", 0.1838, 0.5123, 0.8299], ["N", 0.8188, 0.0046, 0.2681], ["Si", 0.0118, 0.2286, 0.2072], ["N", 0.9105, 0.0866, 0.4405], ["O", 0.0163, 0.6796, 0.6806], ["Zn", 0.7053, 0.6739, 0.6153], ["Zn", 0.7603, 0.8684, 0.2673], ["N", 0.9365, 0.5989, 0.9045], ["Zn", 0.2738, 0.1568, 0.5479], ["Si", 0.2268, 0.3947, 0.7842], ["O", 0.9215, 0.2394, 0.908], ["Zn", 0.6995, 0.5837, 0.384], ["O", 0.5916, 0.7916, 0.0598], ["Si", 0.1128, 0.9369, 0.9016], ["N", 0.7622, 0.7332, 0.339], ["O", 0.9898, 0.544, 0.5182], ["N", 0.0794, 0.0668, 0.8796], ["O", 0.0063, 0.7486, 0.476], ["Zn", 0.0305, 0.825, 0.7347], ["O", 0.5898, 0.6938, 0.5105], ["N", 0.2435, 0.8835, 0.532], ["O", 0.8008, 0.8134, 0.5933], ["O", 0.183, 0.9202, 0.0076], ["Zn", 0.941, 0.0956, 0.819], ["Zn", 0.5155, 0.1361, 0.9233], ["Zn", 0.5268, 0.4023, 0.0209], ["O", 0.4402, 0.9075, 0.1192], ["N", 0.3792, 0.6729, 0.6648], ["O", 0.5651, 0.5136, 0.3486], ["Zn", 0.531, 0.5735, 0.2163], ["Zn", 0.7578, 0.1386, 0.6837], ["Zn", 0.9926, 0.3278, 0.8096], ["O", 0.7189, 0.1578, 0.0396], ["N", 0.4508, 0.7017, 0.1929], ["Zn", 0.0271, 0.7135, 0.9627], ["Zn", 0.1787, 0.369, 0.1278], ["Zn", 0.9598, 0.0515, 0.5785], ["Zn", 0.7135, 0.0219, 0.9724], ["O", 0.612, 0.8341, 0.6754], ["O", 0.4667, 0.2702, 0.3398], ["O", 0.8402, 0.33, 0.4816], ["Zn", 0.5295, 0.0362, 0.4781], ["Zn", 0.3721, 0.7083, 0.804], ["Zn", 0.481, 0.6583, 0.0282], ["Zn", 0.8817, 0.4721, 0.4315], ["O", 0.9768, 0.7006, 0.1873], ["O", 0.0095, 0.1001, 0.2386], ["Zn", 0.7745, 0.137, 0.1934], ["O", 0.0799, 0.4868, 0.0876], ["Zn", 0.8747, 0.5292, 0.6427], ["N", 0.9764, 0.4205, 0.6909], ["Zn", 0.8515, 0.7432, 0.4618], ["Zn", 0.1076, 0.6201, 0.1634], ["O", 0.8287, 0.9905, 0.8529], ["Si", 0.8664, 0.882, 0.9135], ["Zn", 0.4784, 0.5971, 0.4587], ["Zn", 0.1637, 0.0102, 0.2772], ["N", 0.6257, 0.1495, 0.4301], ["O", 0.245, 0.4106, 0.6553], ["Zn", 0.0413, 0.5524, 0.7922], ["O", 0.3694, 0.0598, 0.4636], ["Si", 0.1632, 0.3333, 0.367], ["O", 0.5266, 0.1077, 0.2293], ["Zn", 0.583, 0.2115, 0.1093], ["N", 0.7913, 0.4301, 0.0596], ["Si", 0.0457, 0.6544, 0.5558], ["O", 0.2445, 0.355, 0.268], ["N", 0.2741, 0.0928, 0.2242], ["N", 0.0994, 0.2382, 0.1053], ["Zn", 0.3331, 0.7379, 0.2886], ["O", 0.4527, 0.4682, 0.5383], ["N", 0.5735, 0.5303, 0.0676], ["O", 0.8877, 0.2524, 0.1708], ["Zn", 0.9336, 0.4949, 0.028]]}, "structure_after_r2scan": {"lattice_angstrom": [[12.282, -0.246, -0.145], [-0.246, 12.42, 0.004], [-0.145, 0.004, 12.824]], "sites_fractional": [["Zn", 0.1899, 0.1602, 0.8074], ["Zn", 0.3968, 0.0044, 0.224], ["Si", 0.5751, 0.1969, 0.306], ["Zn", 0.4894, 0.8602, 0.9321], ["O", 0.1687, 0.6235, 0.5586], ["Zn", 0.0475, 0.1883, 0.9758], ["Zn", 0.4726, 0.3896, 0.4057], ["O", 0.0408, 0.9408, 0.6285], ["O", 0.7241, 0.2863, 0.6498], ["Si", 0.9423, 0.0191, 0.3216], ["O", 0.679, 0.9277, 0.4733], ["Zn", 0.1832, 0.5581, 0.9755], ["Si", 0.8156, 0.6359, 0.8555], ["Zn", 0.0507, 0.7873, 0.2748], ["O", 0.9171, 0.1629, 0.6777], ["Zn", 0.3153, 0.214, 0.2927], ["Zn", 0.2103, 0.9649, 0.6679], ["O", 0.7906, 0.6171, 0.7317], ["O", 0.7541, 0.5362, 0.5227], ["Zn", 0.8574, 0.6421, 0.2301], ["N", 0.6708, 0.2593, 0.2314], ["O", 0.7966, 0.7668, 0.8795], ["Zn", 0.207, 0.5848, 0.4108], ["N", 0.4919, 0.2508, 0.982], ["Si", 0.5016, 0.8091, 0.1665], ["O", 0.228, 0.2464, 0.4267], ["O", 0.5721, 0.8545, 0.2695], ["Zn", 0.0969, 0.892, 0.4857], ["Si", 0.34, 0.9337, 0.4596], ["N", 0.3897, 0.7406, 0.9327], ["O", 0.4661, 0.9065, 0.4965], ["N", 0.577, 0.985, 0.8999], ["Zn", 0.7769, 0.3776, 0.2091], ["Zn", 0.1062, 0.4457, 0.5933], ["O", 0.3333, 0.3682, 0.0464], ["O", 0.1715, 0.6979, 0.0398], ["O", 0.3461, 0.6673, 0.4302], ["O", 0.8226, 0.4994, 0.2951], ["N", 0.0015, 0.856, 0.9038], ["Zn", 0.814, 0.2788, 0.0138], ["N", 0.0435, 0.3004, 0.3098], ["O", 0.3477, 0.353, 0.8449], ["O", 0.18, 0.8976, 0.8034], ["Zn", 0.8883, 0.3144, 0.6323], ["N", 0.0431, 0.9244, 0.3407], ["O", 0.7636, 0.6342, 0.1026], ["Zn", 0.5046, 0.7431, 0.6469], ["Zn", 0.2922, 0.7353, 0.5714], ["O", 0.3215, 0.894, 0.3381], ["O", 0.8189, 0.9004, 0.032], ["Si", 0.3565, 0.2812, 0.9539], ["Zn", 0.9489, 0.2347, 0.4087], ["O", 0.1509, 0.4413, 0.4451], ["Zn", 0.3586, 0.5148, 0.6294], ["Zn", 0.7348, 0.7736, 0.0641], ["Zn", 0.662, 0.9493, 0.7845], ["O", 0.2439, 0.1183, 0.6768], ["O", 0.7461, 0.0008, 0.6555], ["O", 0.1417, 0.3137, 0.8299], ["Zn", 0.7516, 0.0619, 0.4074], ["Zn", 0.22, 0.1068, 0.0754], ["Zn", 0.2841, 0.8166, 0.0206], ["O", 0.7135, 0.5738, 0.9134], ["Si", 0.7067, 0.5334, 0.0353], ["Zn", 0.7019, 0.2764, 0.5016], ["Zn", 0.5639, 0.8182, 0.4156], ["O", 0.2844, 0.1704, 0.9438], ["Si", 0.7126, 0.8911, 0.5904], ["O", 0.1681, 0.6793, 0.2932], ["N", 0.2079, 0.5347, 0.8345], ["N", 0.81, 0.0012, 0.2707], ["Si", 0.0163, 0.2255, 0.1995], ["N", 0.9152, 0.0854, 0.4382], ["O", 0.0252, 0.6879, 0.689], ["Zn", 0.714, 0.6618, 0.6005], ["Zn", 0.739, 0.8636, 0.2811], ["N", 0.9416, 0.6008, 0.9066], ["Zn", 0.2645, 0.1683, 0.5443], ["Si", 0.2348, 0.4054, 0.7965], ["O", 0.913, 0.242, 0.904], ["Zn", 0.702, 0.5884, 0.3796], ["O", 0.5854, 0.8002, 0.0674], ["Si", 0.1159, 0.9486, 0.9031], ["N", 0.7755, 0.7248, 0.3319], ["O", 0.9731, 0.5541, 0.5273], ["N", 0.0726, 0.0748, 0.8767], ["O", 0.0134, 0.7536, 0.4857], ["Zn", 0.0323, 0.8338, 0.7416], ["O", 0.5844, 0.7012, 0.5157], ["N", 0.2463, 0.8819, 0.5428], ["O", 0.8048, 0.8023, 0.5841], ["O", 0.1923, 0.9465, 0.0092], ["Zn", 0.9315, 0.097, 0.8142], ["Zn", 0.5283, 0.1215, 0.9212], ["Zn", 0.5046, 0.3974, 0.0355], ["O", 0.4111, 0.8923, 0.1211], ["N", 0.3804, 0.6612, 0.6765], ["O", 0.5608, 0.5165, 0.3464], ["Zn", 0.5262, 0.5693, 0.2131], ["Zn", 0.7535, 0.1463, 0.6666], ["Zn", 0.9851, 0.3384, 0.814], ["O", 0.716, 0.1493, 0.0422], ["N", 0.4344, 0.689, 0.1883], ["Zn", 0.0198, 0.7231, 0.9943], ["Zn", 0.1944, 0.3649, 0.1241], ["Zn", 0.9595, 0.0541, 0.5781], ["Zn", 0.7103, 0.0074, 0.9905], ["O", 0.621, 0.8442, 0.6742], ["O", 0.4651, 0.2674, 0.3259], ["O", 0.8546, 0.3271, 0.4805], ["Zn", 0.5194, 0.0565, 0.4764], ["Zn", 0.3262, 0.6609, 0.8159], ["Zn", 0.4686, 0.6473, 0.0245], ["Zn", 0.8765, 0.4746, 0.431], ["O", 0.9837, 0.7055, 0.1598], ["O", 0.0086, 0.0972, 0.2379], ["Zn", 0.7725, 0.1335, 0.1947], ["O", 0.0912, 0.4859, 0.081], ["Zn", 0.8619, 0.5171, 0.6434], ["N", 0.9828, 0.431, 0.6968], ["Zn", 0.8627, 0.7625, 0.4486], ["Zn", 0.1169, 0.6142, 0.1664], ["O", 0.8215, 0.9809, 0.8502], ["Si", 0.8676, 0.8777, 0.915], ["Zn", 0.4785, 0.5952, 0.4583], ["Zn", 0.1637, 0.0059, 0.2786], ["N", 0.6268, 0.1587, 0.4283], ["O", 0.245, 0.4095, 0.6689], ["Zn", 0.0476, 0.565, 0.7945], ["O", 0.3562, 0.0677, 0.4655], ["Si", 0.1649, 0.3424, 0.3632], ["O", 0.531, 0.0955, 0.2329], ["Zn", 0.5839, 0.2127, 0.1057], ["N", 0.79, 0.4273, 0.0582], ["Si", 0.0442, 0.6594, 0.5665], ["O", 0.2514, 0.3735, 0.271], ["N", 0.2714, 0.0896, 0.2158], ["N", 0.1083, 0.232, 0.1032], ["Zn", 0.3279, 0.7356, 0.2916], ["O", 0.4454, 0.4581, 0.5262], ["N", 0.5692, 0.5292, 0.0682], ["O", 0.8902, 0.2475, 0.1606], ["Zn", 0.9353, 0.494, 0.024]]}, "run_times": ["r²SCAN and HSE06 on the channel's crystal in our DFT code (4 atoms): 11 s on 16 vCPUs (Intel Xeon).", "melt, quench and vibrations of the glass with PET-MAD, 6 runs (143 atoms): 1,059 to 3,430 s each on 4 vCPUs (AMD EPYC, Intel Xeon).", "r²SCAN relaxation of the glass in our DFT code, 6 runs (143 atoms): 361 to 1,495 s each on 16 vCPUs (Intel Xeon).", "levels of the glass in our DFT code, once with HSE06 and twice with dielectric-dependent PBE0, 6 runs (143 atoms): 1,026 to 1,611 s each on 16 vCPUs (Intel Xeon).", "melt and quench of the insulator on the channel with PET-MAD, 10 runs (329 atoms): 772 to 2,306 s each on 16 vCPUs (AMD EPYC, Intel Xeon).", "r²SCAN relaxation of the stack in our DFT code, 10 runs (419 atoms): 436 to 1,204 s each on 16 vCPUs (Intel Xeon)."]}